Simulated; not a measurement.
{"formula": "RbTcF5", "space_group": "C2/c", "property": "Bader charges", "method": {"name": "r²SCAN, with Bader's analysis of the density", "program": "our DFT code", "known_error": "In our tests on over 100 crystals, our DFT code's and VASP's mean charges of an element differed by 0.01 e in the median, and by about 0.3 e at most, in perchlorates, where our DFT code's match a calculation with all the electrons."}, "notes": ["A Bader charge is not an oxidation state: in a salt it's usually smaller, and in an alloy it also counts how the atoms share the space.", "Our own script averages the atoms' charges, and gives any maximum of the density on a bond between two like atoms of a non-metal or metalloid to those atoms.", "The remaining notes are on the crystal's structure and ground state.", "r²SCAN can choose the wrong magnetic order, or give one to a crystal that really has none."], "caution": "The crystal's structure or ground state is in some doubt; see the notes after the results.", "structure": {"cell": {"a": 7.915, "b": 7.884, "c": 7.686, "beta": 92.69}, "sites": [["Rb", "4e", 0, 0.4664, 0.25], ["Tc", "4a", 0, 0, 0], ["F", "4e", 0, 0.0726, 0.25], ["F", "8f", -0.0548, 0.2298, 0.94], ["F", "8f", 0.2366, -0.0509, 0.4953]], "relaxed_in": "r²SCAN", "starting_structure": "a calculated one from the Alexandria database"}, "values": {"mean_charges_e": {"Rb": 0.94, "Tc": 2.42, "F": -0.67}, "mean_basin_volumes_Å3": {"Rb": 25.8, "Tc": 10.6, "F": 15.9}}, "ground_state": {"method": "r²SCAN", "program": "our DFT code", "energy_above_hull_meV_per_atom": 33, "magnetic_order": "antiferromagnetic"}, "notes_on_the_results": {"notes": ["The basins leave out 3% of the cell, where the density is under 0.001 electrons per bohr³.", "The remaining notes are on the crystal's structure and ground state.", "The crystal's relaxation moved far from the starting structure.", "The crystal lies 33 meV per atom above another structure of this formula, one built by analogy in space group P2_12_12_1.", "Without a U, the gap in r²SCAN of a compound with moments on an open d shell can be several times too narrow."]}, "run_times": {"this_property": ["Our DFT code, r²SCAN single point with Bader charges (14 atoms, 192 k-points, spin-polarised): 69 s on 16 vCPUs (Intel Xeon)."]}}